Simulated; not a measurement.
{"formula": "MgNb3O8", "space_group": "Cm", "property": "band gap", "method": {"name": "HSE06, without phonons or spin–orbit coupling", "program": "dft", "known_error": "We have no test on such magnets, and in our tests on 44 magnetic insulators of 3d metals HSE06 missed the measured gap by 0.7 eV on average."}, "notes": ["Whether the gap is direct is judged in the zone of the magnetic cell, which is twice as large as the crystal's primitive cell and folds its bands.", "An atomic sphere holds only a third to three quarters of a 4d or 5d ion's spin.", "The remaining notes are on the crystal's structure and ground state.", "r²SCAN can choose the wrong magnetic order, or give one to a crystal that really has none."], "caution": "Some of these results are doubtful; see the notes after them.", "values": {"band_gap_eV": 0.71, "gap_type": "indirect", "least_direct_gap_eV": 0.81, "sizes_of_the_largest_moments_within_atomic_spheres_μB": {"Nb": 0.29}}, "structure": {"cell": {"a": 12.596, "b": 3.922, "c": 6.759, "beta": 106.8}, "sites": [["Mg", "2a", 0, 0, 0], ["Nb", "2a", 0.0941, 0, 0.5755], ["Nb", "2a", 0.301, 0, 0.016], ["Nb", "2a", 0.3999, 0, 0.6035], ["O", "2a", 0.061, 0, 0.3035], ["O", "2a", 0.1474, 0, 0.9292], ["O", "2a", 0.2541, 0, 0.6558], ["O", "2a", 0.3394, 0, 0.3123], ["O", "2a", 0.4478, 0, 0.9309], ["O", "2a", 0.5684, 0, 0.615], ["O", "2a", 0.8271, 0, 0.0105], ["O", "2a", 0.9385, 0, 0.6457]], "relaxed_in": "r²SCAN", "starting_structure": "a calculated one from the Alexandria database"}, "ground_state": {"method": "r²SCAN", "program": "dft", "energy_above_hull_meV_per_atom": 56, "band_gap_eV": 0.15, "magnetic_order": "antiferromagnetic"}, "notes_on_the_results": {"notes": ["HSE06 can hold up moments and open a false gap in a compound of a 4d or 5d metal that is really a metal, as many ruthenates and molybdates are."]}, "run_times": {"this_property": ["HSE06 single point with band energies, 5 runs (24 atoms, 24 k-points, spin-polarised): from 12 min (bands at 11 k-points) to 17 min (bands at 15 k-points) on 16 vCPUs (AMD EPYC), summing to 71 min.", "PBEsol+U single point, 2 runs (24 atoms, 12 k-points, spin-polarised): 10 to 11 s each on 4 vCPUs (AMD EPYC).", "PBEsol+U search for the lowest filling of the orbitals (24 atoms, 12 k-points, spin-polarised, light settings): 45 s on 4 vCPUs (AMD EPYC).", "Together these used 19 vCPU-hours."]}}